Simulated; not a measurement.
{"material": "HfGe on ZnO(10-10)", "family": "contacts to zinc oxide and gallium oxide", "design": {"semiconductor": "ZnO", "face": "(10-10)", "contact": "HfGe"}, "name": "HfGe on ZnO(10-10)", "semiconductor": "ZnO", "semiconductor_face": "(10-10)", "contact": "HfGe", "contact_structure": "FeB type", "contact_space_group": "Pnma", "spin": "none, so any magnetic order is left out", "terminating_element": null, "segregated_element": null, "method": "Periodic cells of alternating semiconductor and contact, each with two interfaces and its own orientation of the contact, which takes the strain. The learned potential PET-MAD chose each cell's endings and arrangement. Our DFT code then relaxed all but the semiconductor's middle in r²SCAN (PAW, 480 eV). A barrier joins r²SCAN's Fermi level to the bulk's HSE06 band edges through the electrostatic potential in that middle, with spin–orbit coupling in the valence edge. It and the interface energy are means of the cell's two interfaces. The interface energy is against the bulk semiconductor and the strained contact, whose strain energy is the learned potential's, at the chemical potentials given, which are in the middle of any range that is left free, and against the pure element for any added atoms. That with no reservoir has each cell at the potentials that favour it least, of those that the two crystals allow. A relaxation has settled once its forces are under 0.12 eV/Å and the next step promises under 0.03 eV, or once they are under 0.35 eV/Å and two steps have gained under 0.03 eV.", "check_against_measurements": {"summary": "This method failed its comparison with measurements on such contacts. Against published electron barriers of 28 contacts on ZnO and β-Ga₂O₃, it was 0.57 eV off (root mean square), and 0.28 eV too low on average. The difference between two contacts was 0.75 eV off, which is worse than the 0.25 eV of predicting none, as it makes barriers vary with the metal far more than measured ones do. Compounds and interface energies are unchecked. That comparison came before the search was made to favour stoichiometric faces, and a rerun of most of its cases was still worse than predicting none. The calculated gaps of ZnO and β-Ga₂O₃ are only 2.50 and 4.19 eV, against a measured 3.35 (as quoted in Allen's thesis, University of Canterbury, 2008) and 4.88 (as quoted by Mock et al., Physical Review B 96, 245205, 2017), so hole barriers are probably too low. So these values are this method's, and aren't known to be a real contact's.", "properties": {}}, "notes": ["every interface is clean and at 0 K; the search lets the outer 3 to 4 Å of each crystal mix, which for a reactive metal can take up most or all of the contact, as that may be only 11 Å thick", "the search is short and can miss the lowest arrangement, and the barriers have no image lowering or band bending", "the k-mesh is shifted to leave out the zone's centre, so states at a band's very edge aren't sampled; a negative barrier means that the Fermi level lies in the band, and its size is rough", "VASP supplied the band edges' small steps from the k-mesh to the true extrema, and the spin–orbit shift", "in choosing the cells, any more or less O than a stoichiometric face has was priced at whichever end of the semiconductor's range of chemical potentials favours it least"], "caution": "Some of these results are doubtful; see the notes after them.", "electron_barrier_eV": -0.26, "hole_barrier_eV": 2.76, "hse06_band_gap_eV": 2.5, "interface_energy_J_per_m2": -1.91, "interface_energy_with_no_reservoir_J_per_m2": -0.03, "values_are": "means over the cells", "cells_without_a_result": 0, "barrier_standard_error_eV": 0.27, "barrier_standard_error_is": "from the 0.27 eV by which such a contact's cells usually scatter", "chemical_potentials_against_the_elements_eV": {"Zn": -1.64, "O": -1.64, "Hf": -0.69, "Ge": -0.69}, "cells": [{"contact_face": "(010)", "contact_strains_percent": [-2.0, -7.0], "area_angstrom2": 33.8, "formula": "Ge16Hf18O38Zn34", "electron_barrier_eV": -0.26, "hole_barrier_eV": 2.76, "interface_energy_J_per_m2": -1.91, "rough_electron_barriers_at_the_semiconductors_upper_and_lower_faces_from_the_field_in_its_middle_eV": [-0.06, -0.47], "k_mesh": [6, 4, 1], "largest_force_eV_per_angstrom": 0.062, "relaxation_settled": true, "thickest_mixed_layer_angstrom": 2.9, "contact_atoms": 34, "contact_atoms_over_3.6_angstrom_from_the_semiconductors": 21, "structure_from_the_learned_potential": {"lattice_angstrom": [[0.0, 5.226, 0.0], [-6.478, 0.0, 0.0], [0.2, 1.416, 43.656]], "species": ["Hf", "Ge", "Ge", "Hf", "O", "Ge", "Ge", "Hf", "Hf", "O", "O", "O", "Hf", "O", "Zn", "Zn", "Zn", "O", "O", "Zn", "O", "Zn", "Zn", "O", "O", "O", "Zn", "Zn", "Zn", "O", "Zn", "O", "Zn", "O", "Zn", "O", "Zn", "O", "Zn", "O", "Zn", "O", "Zn", "O", "Zn", "O", "Zn", "O", "Zn", "O", "Zn", "O", "Zn", "O", "Zn", "O", "Zn", "O", "Zn", "O", "Zn", "Zn", "O", "O", "O", "Zn", "Zn", "O", "Zn", "O", "O", "Zn", "Zn", "O", "O", "Zn", "Hf", "O", "Zn", "Zn", "O", "O", "Hf", "Hf", "Ge", "Ge", "Hf", "Ge", "Ge", "Hf", "Hf", "Hf", "Ge", "Ge", "Hf", "Ge", "Ge", "Hf", "Hf", "Hf", "Ge", "Ge", "Hf", "Ge", "Ge", "Hf"], "cartesian_positions_angstrom": [[-4.254, 3.714, -16.479], [-0.195, 2.376, -16.285], [-3.575, 1.098, -16.264], [-1.104, 5.001, -16.275], [-1.312, 0.395, -14.334], [-5.867, 3.49, -14.029], [-3.475, 2.626, -14.037], [-3.272, 5.185, -13.678], [-0.18, 1.016, -12.75], [-4.709, 0.619, -12.062], [-2.065, 0.109, -11.958], [-0.985, 2.29, -11.457], [-3.04, 1.947, -11.31], [-4.63, 2.994, -10.317], [-4.803, 4.91, -10.219], [-1.629, 4.612, -10.05], [-6.422, 2.392, -9.546], [-3.191, 0.793, -9.51], [-6.465, 0.386, -9.477], [-2.888, 2.892, -8.946], [-6.465, 3.132, -7.646], [-6.476, 5.129, -7.519], [-3.242, 0.081, -7.406], [-3.262, 3.324, -7.185], [-1.576, 0.625, -6.586], [-4.902, 0.616, -6.58], [-4.947, 2.594, -6.495], [-1.522, 2.604, -6.486], [-4.862, 0.003, -4.651], [-4.872, 3.252, -4.669], [-1.617, 0.011, -4.652], [-1.605, 3.258, -4.671], [0.0, 2.62, -3.74], [0.0, 0.64, -3.74], [-3.239, 2.62, -3.74], [-3.239, 0.64, -3.74], [-3.239, 0.008, -1.87], [-3.239, 3.253, -1.87], [0.0, 0.008, -1.87], [0.0, 3.253, -1.87], [-4.858, 2.62, -0.935], [-4.858, 0.64, -0.935], [-1.619, 2.62, -0.935], [-1.619, 0.64, -0.935], [-1.619, 0.008, 0.935], [-1.619, 3.253, 0.935], [-4.858, 0.008, 0.935], [-4.858, 3.253, 0.935], [-3.239, 2.62, 1.87], [-3.239, 0.64, 1.87], [0.0, 2.62, 1.87], [0.0, 0.64, 1.87], [0.0, 0.008, 3.74], [0.0, 3.253, 3.74], [-3.239, 0.008, 3.74], [-3.239, 3.253, 3.74], [-1.625, 2.618, 4.658], [-1.631, 0.635, 4.693], [-4.853, 2.617, 4.641], [-4.849, 0.639, 4.676], [-4.778, 5.212, 6.504], [-1.697, 5.21, 6.531], [-4.813, 3.237, 6.531], [-1.658, 3.229, 6.562], [-6.472, 0.632, 7.313], [-6.462, 2.602, 7.362], [-3.253, 2.585, 7.526], [-3.249, 0.59, 7.641], [-6.393, 5.132, 9.038], [-6.4, 3.181, 9.257], [-3.268, 3.181, 9.438], [-3.281, 5.178, 9.535], [-1.569, 2.549, 10.151], [-1.423, 0.571, 10.271], [-5.07, 0.497, 10.436], [-4.89, 2.609, 10.47], [-0.173, 5.161, 11.84], [-1.22, 3.455, 11.844], [-5.044, 2.846, 12.919], [-2.656, 3.878, 12.995], [-1.67, 0.544, 13.109], [-5.559, 0.905, 13.437], [-0.892, 1.09, 14.864], [-4.279, 0.07, 14.868], [-0.043, 3.649, 15.034], [-3.279, 2.633, 15.05], [-1.848, 3.706, 17.107], [-2.685, 0.999, 17.02], [-5.912, 5.206, 17.022], [-5.072, 2.522, 17.142], [-4.127, 5.112, 19.109], [-0.883, 1.078, 19.102], [-0.061, 3.62, 19.156], [-3.28, 2.576, 19.157], [-5.091, 2.5, 21.188], [-5.915, 5.188, 21.166], [-2.687, 0.999, 21.166], [-1.852, 3.697, 21.198], [-4.131, 5.124, 23.238], [-0.878, 1.101, 23.191], [-0.063, 3.636, 23.24], [-3.297, 2.595, 23.246], [-5.101, 2.529, 25.289], [-5.963, 5.232, 25.276], [-2.642, 1.061, 25.224], [-1.851, 3.723, 25.327]]}, "structure_relaxed_in_r2scan": {"lattice_angstrom": [[0.0, 5.226, 0.0], [-6.478, 0.0, 0.0], [0.159, 1.404, 43.687]], "species": ["Hf", "Ge", "Ge", "Hf", "O", "Ge", "Ge", "Hf", "Hf", "O", "O", "O", "Hf", "O", "Zn", "Zn", "Zn", "O", "O", "Zn", "O", "Zn", "Zn", "O", "O", "O", "Zn", "Zn", "Zn", "O", "Zn", "O", "Zn", "O", "Zn", "O", "Zn", "O", "Zn", "O", "Zn", "O", "Zn", "O", "Zn", "O", "Zn", "O", "Zn", "O", "Zn", "O", "Zn", "O", "Zn", "O", "Zn", "O", "Zn", "O", "Zn", "Zn", "O", "O", "O", "Zn", "Zn", "O", "Zn", "O", "O", "Zn", "Zn", "O", "O", "Zn", "Hf", "O", "Zn", "Zn", "O", "O", "Hf", "Hf", "Ge", "Ge", "Hf", "Ge", "Ge", "Hf", "Hf", "Hf", "Ge", "Ge", "Hf", "Ge", "Ge", "Hf", "Hf", "Hf", "Ge", "Ge", "Hf", "Ge", "Ge", "Hf"], "cartesian_positions_angstrom": [[-4.218, 3.761, -16.468], [-0.163, 2.386, -16.274], [-3.511, 1.146, -16.263], [-1.078, 5.006, -16.25], [-1.324, 0.276, -14.298], [-5.769, 3.423, -13.974], [-3.378, 2.596, -14.076], [-3.278, 5.135, -13.616], [-0.2, 0.998, -12.758], [-4.737, 0.649, -12.033], [-2.083, 0.113, -11.909], [-0.994, 2.286, -11.443], [-3.073, 2.019, -11.395], [-4.628, 3.05, -10.284], [-4.804, 4.971, -10.22], [-1.675, 4.689, -10.012], [-6.443, 2.421, -9.587], [-3.216, 0.848, -9.475], [-6.48, 0.414, -9.46], [-2.929, 2.905, -8.962], [-6.467, 3.138, -7.656], [-6.478, 5.135, -7.524], [-3.24, 0.102, -7.449], [-3.272, 3.34, -7.179], [-1.581, 0.636, -6.581], [-4.899, 0.617, -6.579], [-4.952, 2.594, -6.508], [-1.533, 2.618, -6.505], [-4.86, 0.002, -4.668], [-4.874, 3.251, -4.664], [-1.618, 0.012, -4.67], [-1.604, 3.259, -4.667], [0.0, 2.62, -3.74], [0.0, 0.64, -3.74], [-3.239, 2.62, -3.74], [-3.239, 0.64, -3.74], [-3.239, 0.008, -1.87], [-3.239, 3.253, -1.87], [0.0, 0.008, -1.87], [0.0, 3.253, -1.87], [-4.858, 2.62, -0.935], [-4.858, 0.64, -0.935], [-1.619, 2.62, -0.935], [-1.619, 0.64, -0.935], [-1.619, 0.008, 0.935], [-1.619, 3.253, 0.935], [-4.858, 0.008, 0.935], [-4.858, 3.253, 0.935], [-3.239, 2.62, 1.87], [-3.239, 0.64, 1.87], [0.0, 2.62, 1.87], [0.0, 0.64, 1.87], [0.0, 0.008, 3.74], [0.0, 3.253, 3.74], [-3.239, 0.008, 3.74], [-3.239, 3.253, 3.74], [-1.626, 2.618, 4.671], [-1.632, 0.634, 4.684], [-4.852, 2.615, 4.649], [-4.848, 0.638, 4.667], [-4.775, 5.213, 6.511], [-1.704, 5.211, 6.54], [-4.812, 3.239, 6.521], [-1.662, 3.23, 6.558], [-6.473, 0.638, 7.292], [-6.46, 2.608, 7.375], [-3.261, 2.589, 7.548], [-3.253, 0.591, 7.643], [-6.402, 5.155, 9.034], [-6.401, 3.201, 9.243], [-3.274, 3.191, 9.436], [-3.291, 5.182, 9.575], [-1.566, 2.543, 10.153], [-1.429, 0.568, 10.262], [-5.082, 0.531, 10.414], [-4.898, 2.63, 10.498], [-0.184, 5.14, 11.844], [-1.243, 3.444, 11.831], [-5.086, 2.823, 12.964], [-2.691, 3.862, 12.989], [-1.674, 0.529, 13.089], [-5.537, 0.875, 13.41], [-0.921, 1.052, 14.858], [-4.292, 0.091, 14.912], [-0.046, 3.618, 15.031], [-3.295, 2.649, 15.055], [-1.812, 3.7, 17.107], [-2.65, 1.0, 17.042], [-5.902, 5.254, 17.057], [-5.032, 2.57, 17.154], [-4.107, 5.15, 19.128], [-0.864, 1.062, 19.138], [-0.038, 3.601, 19.177], [-3.242, 2.624, 19.175], [-5.048, 2.55, 21.22], [-5.879, 5.243, 21.193], [-2.674, 0.984, 21.196], [-1.811, 3.69, 21.241], [-4.125, 5.173, 23.291], [-0.868, 1.086, 23.217], [-0.03, 3.618, 23.287], [-3.274, 2.65, 23.292], [-5.065, 2.548, 25.354], [-5.958, 5.264, 25.316], [-2.617, 1.054, 25.269], [-1.83, 3.724, 25.363]]}}], "notes_on_the_results": {"notes": ["in cell 1 one or more of the contact's atoms have at least four O neighbours, as in their oxide, which the mixed layer's thickness can miss; the barrier is that of this reacted interface", "in cell 1 the two interfaces together hold much more O than the semiconductor's formula gives, as the search could add and remove atoms; a real contact with less O to draw on could have another barrier", "at electron barriers under 0.37 eV the Fermi level is inside r²SCAN's own conduction band, whose electrons may hold the barrier up", "in its cell the two crystals have mixed, so the interface isn't abrupt: the barrier there is that of the mixed layer found, and not of the contact's own crystal and face, and the interface energy includes the heat of that reaction, as far as this thin cell and short search let it go", "the search could add or remove atoms at the chemical potentials given, as if from a reservoir, and the interface energy includes what that gained; had the two crystals been their only source, with pure elements left over, the same cells would give −0.03 J/m², or less if those elements reacted in turn"]}, "run_times": ["structure search with the learned potential PET-MAD (106 atoms): 332 s on 16 vCPUs (AMD EPYC).", "r²SCAN relaxation in our DFT code (106 atoms): 182 s on 16 vCPUs (AMD EPYC).", "r²SCAN single point in our DFT code (106 atoms): 409 s on 16 vCPUs (AMD EPYC)."]}